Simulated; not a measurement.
{"formula": "ScTi2ZnC", "space_group": "P4/mmm", "property": "orbital make-up of the electronic states", "method": {"name": "r²SCAN, with Löwdin's projections of the states", "program": "our DFT code", "known_error": "In our tests on 61 crystals, our DFT code and VASP agreed within 0.05 eV on a centre and 1 point on a share nine times in ten, but another choice of orbitals often changes a share by 10 to 60% of itself, and typically moves a centre by 0.1 eV, or by 0.3 for an early metal's d and 0.7 for a metal's p."}, "notes": ["Our DFT code projects the states on free atoms' orbitals, made orthogonal by Löwdin's method, and our own script averages over energy, so counts and shares are approximate.", "A shell's centre is the mean energy of the middle 80% of its filled states, over all its element's atoms, and its marks are the means around their 10% and 90% points. Its count includes its share of the bonds, so a formally empty shell has one too.", "In our tests against measurement (in arXiv:1505.05245 and arXiv:2007.11150), r²SCAN put the d states of Zn and Cd 1.6 to 3.2 eV too high.", "Energies are from the Fermi level, and states are counted down to −17 eV. A shell may have gaps between its marks, so its centre is a mean and needn't be a level. Weight in a distant band can pull a mark far out, and the centre too.", "Densities of states are of both spins, and are converged to about 5%, except beside narrow peaks and in dips. Those at the Fermi level are averaged over about 0.1 eV, so beside a steep edge they take in its tail.", "The rest of the states lies in shells that aren't named, such as most elements' outer s, or in no orbital, as between the atoms. Most metals' empty p shells aren't projected on, so their neighbours' counts and shares take in part of that weight.", "The d shell of Sc is wide enough to take in part of the neighbours' states, so its weight in the filled states and at the Fermi level can be too high."], "values": {"filled_shells": {"Sc 3d": {"electrons_per_atom": 2.0, "centre_eV": -1.9, "lower_mark_eV": -6.0, "upper_mark_eV": -0.4}, "Ti 3d": {"electrons_per_atom": 2.9, "centre_eV": -1.74, "lower_mark_eV": -5.1, "upper_mark_eV": -0.4}, "Zn 3d": {"electrons_per_atom": 9.9, "centre_eV": -6.71, "lower_mark_eV": -6.8, "upper_mark_eV": -6.6}, "C 2p": {"electrons_per_atom": 3.5, "centre_eV": -3.27, "lower_mark_eV": -4.8, "upper_mark_eV": -1.9}}, "states_at_the_fermi_level_per_eV_per_atom": 0.45, "mean_states_per_eV_per_atom_in_ranges_from_the_fermi_level": {"−1.5 to 0 eV": 0.76, "−0.3 to 0 eV": 0.39, "0 to 0.3 eV": 0.54, "0 to 1.5 eV": 0.8}, "shares_at_the_fermi_level_percent": {"Ti 3d": 75, "Sc 3d": 18, "C 2p": 2, "Zn 3d": 1, "the rest": 3}, "states_at_the_fermi_level_per_eV_per_atom_of_its_element": {"Sc 3d": 0.41, "Ti 3d": 0.84, "Zn 3d": 0.018, "C 2p": 0.055}}, "structure": {"cell": {"a": 4.185, "c": 4.404}, "sites": [["Sc", "1a", 0, 0, 0], ["Ti", "2e", 0, 0.5, 0.5], ["Zn", "1c", 0.5, 0.5, 0], ["C", "1b", 0, 0, 0.5]], "relaxed_in": "r²SCAN", "starting_structure": "a calculated one from the Alexandria database"}, "ground_state": {"method": "r²SCAN", "program": "our DFT code", "energy_above_hull_meV_per_atom": 88, "magnetic_order": "none"}, "notes_on_the_results": {"notes": ["Within 1.5 eV of the Fermi level the density of states, per eV and atom and averaged over about 0.1 eV, is highest (1.57) at −0.65 eV. It stays above half of that from −1.13 to −0.48 eV. Within 1.5 eV of the Fermi level it is lowest (0.32) at −0.35 eV."]}, "run_times": {"this_property": ["Our DFT code, r²SCAN single point with density of states (5 atoms, 648 k-points, 3,840-point k-mesh for the density of states): 44 s on 4 vCPUs (Intel Xeon)."]}}